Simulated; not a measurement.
{"formula": "Li3BiO3", "space_group": "P-1", "property": "effective masses", "method": {"name": "r²SCAN without spin–orbit coupling or phonons, as the bare bands' conductivity masses, averaged over each edge's carriers at 300 K", "program": "The DFT code and BoltzTraP2 26.3.1", "known_error": "We have no test on bands as narrow as its holes', whose masses depend strongly on the functional, and whose real carriers often hop as small polarons, while in our tests the electrons' masses of 12 semiconductors were 8% off HSE06's."}, "notes": ["A carrier's mass is the harmonic mean over directions.", "The distance to the next band is the least at one k-point, among the states within 0.1 eV of the edge.", "Coordinates of k are in the reciprocal axes of the conventional cell."], "structure": {"cell": {"a": 8.982, "b": 9.23, "c": 9.681, "alpha": 65.66, "beta": 72.61, "gamma": 88.91}, "sites": [["Li", "2i", 0.0024, 0.3725, 0.1106], ["Li", "2i", 0.0236, 0.7805, 0.445], ["Li", "2i", 0.0237, 0.2232, 0.9468], ["Li", "2i", 0.0786, 0.9234, 0.6256], ["Li", "2i", 0.1511, 0.6081, 0.6553], ["Li", "2i", 0.1783, 0.9693, 0.1585], ["Li", "2i", 0.1571, 0.0623, 0.7887], ["Li", "2i", 0.186, 0.3527, 0.5942], ["Li", "2i", 0.3424, 0.8816, 0.3595], ["Li", "2i", 0.3994, 0.5868, 0.4972], ["Li", "2i", 0.4205, 0.0132, 0.9134], ["Li", "2i", 0.421, 0.1717, 0.566], ["Bi", "2i", 0.2194, 0.6443, 0.2276], ["Bi", "2i", 0.2491, 0.2101, 0.3063], ["Bi", "2i", 0.3393, 0.759, 0.7974], ["Bi", "2i", 0.343, 0.3429, 0.8598], ["O", "2i", 0.0341, 0.2955, 0.3177], ["O", "2i", 0.0273, 0.7744, 0.2357], ["O", "2i", 0.1182, 0.836, 0.8398], ["O", "2i", 0.1298, 0.448, 0.8828], ["O", "2i", 0.1486, 0.9852, 0.3625], ["O", "2i", 0.1972, 0.5826, 0.4618], ["O", "2i", 0.2117, 0.1636, 0.542], ["O", "2i", 0.2195, 0.1207, 0.9466], ["O", "2i", 0.3595, 0.7464, 0.5828], ["O", "2i", 0.3758, 0.852, 0.142], ["O", "2i", 0.3864, 0.3639, 0.632], ["O", "2i", 0.4606, 0.9798, 0.7237]], "relaxed_in": "r²SCAN", "starting_structure": "a measured one from the Crystallography Open Database"}, "values": {"electron_mass_mₑ": 1.7, "electron_masses_by_direction_mₑ": {"at 4° from [10−1]": 1.1, "at 16° from [01−1]": 1.7, "at 11° from [110]": 4.8}, "electron_density_of_states_mass_mₑ": 2.4, "effective_density_of_conduction_states_at_300_K_per_cm3": 9.2e+19, "conduction_bottom_at": "zone-boundary point k = (0, 0, 0.5)", "distance_to_the_next_conduction_band_eV": 0.56, "hole_mass_mₑ": 3.7, "hole_masses_by_direction_mₑ": {"at 13° from the normal to the ab plane": 1.6, "at 18° from [110]": 8.9, "at 21° from [1−10]": 14}, "hole_density_of_states_mass_mₑ": 4.3, "effective_density_of_valence_states_at_300_K_per_cm3": 2.3e+20, "valence_top_at": "zone-boundary point k = (0.5, 0, 0)", "distance_to_the_next_valence_band_eV": 0.01}, "ground_state": {"method": "r²SCAN", "program": "dft", "energy_above_hull_meV_per_atom": 0, "magnetic_order": "none"}, "notes_on_the_results": {"notes": ["The remaining notes are on the crystal's structure and ground state.", "Without spin–orbit coupling, a wide gap in r²SCAN of an oxide of Bi is typically within about 10% of the measured edge of absorption."]}, "run_times": {"this_property": ["r²SCAN single point with band energies, 5 runs (56 atoms, 18 k-points): from 24 s (bands at 42 k-points) to 95 s (bands at 320 k-points) on 16 vCPUs (AMD EPYC), summing to 6.0 min.", "BoltzTraP2, band interpolation and Boltzmann transport (56 atoms, 7 bands, 566 irreducible k-points): 5 s on 4 vCPUs (AMD EPYC).", "Together these used 96 vCPU-minutes."]}}